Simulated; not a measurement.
{"formula": "YSbSe3", "space_group": "P2_1/m", "property": "effective masses", "method": {"name": "r²SCAN+rVV10 without spin–orbit coupling or phonons, as the bare bands' conductivity masses, averaged over each edge's carriers at 300 K", "program": "The DFT code and BoltzTraP2 26.3.1", "known_error": "In our tests against HSE06 with spin–orbit coupling, r²SCAN's mean masses were 8% off for the electrons of 12 semiconductors and 13% off for the holes of nine, which were mostly too light."}, "notes": ["The layers lie in the ab plane.", "A carrier's mass is the harmonic mean over directions.", "The distance to the next band is the least at one k-point, among the states within 0.1 eV of the edge.", "Spin–orbit coupling on its heavy atoms can change the masses markedly.", "Coordinates of k are in the reciprocal axes of the conventional cell.", "The remaining notes are on the crystal's structure and ground state.", "Without spin–orbit coupling, a narrow gap in r²SCAN+rVV10 of a compound of Sb, Te, Hg or Tl can be too wide as well as too narrow."], "values": {"electron_mass_mₑ": 0.57, "electron_masses_by_direction_mₑ": {"along b": 0.27, "along a": 0.66, "normal to the ab plane": 26}, "electron_mass_within_layers_mₑ": 0.38, "electron_density_of_states_mass_mₑ": 1.2, "effective_density_of_conduction_states_at_300_K_per_cm3": 3.4e+19, "conduction_bottom_at": "zone-boundary point k = (0, 0, 0.5)", "distance_to_the_next_conduction_band_eV": 0.34, "hole_mass_mₑ": 0.69, "hole_masses_by_direction_mₑ": {"along a": 0.46, "along c": 0.75, "along b": 1.2}, "hole_mass_within_layers_mₑ": 0.66, "hole_density_of_states_mass_mₑ": 0.99, "effective_density_of_valence_states_at_300_K_per_cm3": 2.5e+19, "valence_top_at": "near k = (0.5, 0.05, 0)", "distance_to_the_next_valence_band_eV": 0.36}, "structure": {"cell": {"a": 7.237, "b": 4.044, "c": 9.69, "beta": 90.37}, "sites": [["Y", "2e", 0.0745, 0.25, 0.1839], ["Sb", "2e", 0.4128, 0.25, 0.7979], ["Se", "2e", 0.1, 0.25, 0.6569], ["Se", "2e", 0.4211, 0.25, 0.3424], ["Se", "2e", 0.7718, 0.25, 0.9921]], "relaxed_in": "r²SCAN+rVV10", "starting_structure": "a calculated one from the Alexandria database"}, "ground_state": {"method": "r²SCAN+rVV10", "program": "dft", "energy_above_hull_meV_per_atom": 30, "magnetic_order": "none"}, "run_times": {"this_property": ["r²SCAN+rVV10 single point with band energies, 6 runs (10 atoms, 36 k-points): from 10 s (bands at 52 k-points) to 18 s (bands at 259 k-points) on 16 vCPUs (AMD EPYC), summing to 91 s.", "r²SCAN+rVV10 single point with band energies (10 atoms, 36 k-points, bands at 2 k-points): 10 s on 4 vCPUs (AMD EPYC).", "BoltzTraP2, band interpolation and Boltzmann transport (10 atoms, 4 bands, 707 irreducible k-points): 19 s on 4 vCPUs (AMD EPYC).", "Together these used 26 vCPU-minutes."]}}